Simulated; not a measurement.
{"formula": "Sc5Au4Al", "space_group": "P4/mmm", "property": "Mössbauer parameters", "of": {"nucleus": "197Au"}, "method": {"name": "r²SCAN", "program": "dft", "known_error": "Those of linear gold(I) were 11 to 38% too small, and those of square-planar gold(III) up to 1.9 mm/s off, most of all where the measured one is near zero."}, "notes": ["Spin–orbit coupling is left out, which can move the gradients at and beside Au. In our tests it moved some heavy elements' by next to nothing, and Bi's in Bi₂Se₃ by over half.", "The line was fitted to shifts from −1.47 to +2.45 mm/s, so one outside that range may be further off."], "caution": "Some of these results are doubtful; see the notes after them.", "structure": {"cell": {"a": 3.378, "c": 16.998}, "sites": [["Sc", "1a", 0, 0, 0], ["Sc", "2g", 0, 0, 0.2001], ["Sc", "2g", 0, 0, 0.3987], ["Au", "2h", 0.5, 0.5, 0.0986], ["Au", "2h", 0.5, 0.5, 0.3049], ["Al", "1d", 0.5, 0.5, 0.5]], "relaxed_in": "r²SCAN", "starting_structure": "a calculated one from the Alexandria database"}, "values": {"sites": {"Au1": {"isomer_shift_mm_per_s": null, "quadrupole_splitting_mm_per_s": -0.05, "Vzz_1e21_V_per_m2": -0.48, "asymmetry": 0, "Vzz_axis": "along c"}, "Au2": {"isomer_shift_mm_per_s": null, "quadrupole_splitting_mm_per_s": -0.43, "Vzz_1e21_V_per_m2": -4.05, "asymmetry": 0, "Vzz_axis": "along c"}}}, "ground_state": {"method": "r²SCAN", "program": "dft", "energy_above_hull_meV_per_atom": 27, "magnetic_order": "none"}, "notes_on_the_results": {"notes": ["The parameters are for atoms at rest. Velocities are for the γ ray of 77.3 keV. The splitting has the sign of eQVzz, for the ground level's tabulated quadrupole moment Q of +547 mb (Stone, IAEA, INDC(NDS)-0833, 2021). A site's number counts its element's sites in the structure's order.", "At Au1 the isomer shift comes out as +5.71 mm/s.", "At Au1, a coarser mesh of k-points changes the quadrupole splitting by 0.01 mm/s.", "At Au2 the isomer shift comes out as +5.61 mm/s.", "By Löwdin's projections in the DFT code, Au1's d orbitals hold 9.60 electrons, and dxy + dx²−y² − (dxz + dyz)/2 − dz² is 0.00, with z along the axis of Vzz; Au2's d orbitals hold 9.59 electrons, and dxy + dx²−y² − (dxz + dyz)/2 − dz² is 0.00, with z along the axis of Vzz. These counts move charge from anions to cations, so they compare only between sites with like neighbours, and to about 0.03 electron. A positive imbalance makes Vzz more positive, but uneven p orbitals, which aren't counted, often outweigh it.", "The isomer shift is against a source in Pt, from the density at the nucleus by a straight line that is fitted to the measured shifts of 12 sites. It misses those by nearly a fifth of their range, so the shift isn't given as a value."]}, "run_times": {"this_property": ["r²SCAN single point with electric field gradients (10 atoms, 2,028 k-points): 66 s on 4 vCPUs (Intel Xeon).", "r²SCAN single point with electric field gradients on a coarser k-mesh as a check (10 atoms, 1,014 k-points): 1.9 min on 4 vCPUs (Intel Xeon).", "r²SCAN single point (10 atoms, 484 k-points): 30 s on 4 vCPUs (AMD EPYC).", "Together these used 14 vCPU-minutes."]}}